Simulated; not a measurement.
{"formula": "La3Au4In4", "space_group": "Immm", "property": "electric field gradients and quadrupole couplings", "method": {"name": "r²SCAN", "program": "dft", "known_error": "These runs use's own PAW data, which differ from the ground state's."}, "notes": ["The gradients are for atoms at rest. Vzz is the tensor's principal value of largest size. A coupling is the size of eQVzz/h, for the isotope's tabulated quadrupole moment Q (Stone, IAEA, INDC(NDS)-0833, 2021). A site's number counts its element's sites in the structure's order.", "Spin–orbit coupling is left out, which can move the gradients at and beside Au and In. In our tests it moved some heavy elements' by next to nothing, and Bi's in Bi₂Se₃ by over half."], "caution": "Some of these results are doubtful; see the notes after them.", "values": {"sites": {"La1": {"Vzz_1e21_V_per_m2": 3.97, "asymmetry": 0.13, "isotope": "139La", "quadrupole_coupling_size_MHz": 19.8, "highest_NQR_line_MHz": 4.23}, "La2": {"Vzz_1e21_V_per_m2": -6.75, "asymmetry": 0.65, "isotope": "139La", "quadrupole_coupling_size_MHz": 33.6, "highest_NQR_line_MHz": 6.89}, "Au1": {"Vzz_1e21_V_per_m2": 19.2, "asymmetry": 0.78, "Vzz_axis": "along a", "isotope": "197Au", "quadrupole_coupling_size_MHz": 254, "highest_NQR_line_MHz": 139}, "Au2": {"Vzz_1e21_V_per_m2": -8.32, "asymmetry": 0.67, "Vzz_axis": "along a", "isotope": "197Au", "quadrupole_coupling_size_MHz": 110, "highest_NQR_line_MHz": 58.9}, "In": {"Vzz_1e21_V_per_m2": 6.49, "asymmetry": 0.57, "isotope": "115In", "quadrupole_coupling_size_MHz": 121, "highest_NQR_line_MHz": 19.7}}}, "structure": {"cell": {"a": 4.482, "b": 7.764, "c": 15.615}, "sites": [["La", "2a", 0, 0, 0], ["La", "4j", 0.5, 0, 0.3791], ["Au", "4h", 0, 0.1924, 0.5], ["Au", "4i", 0, 0, 0.22], ["In", "8l", 0, 0.3043, 0.329]], "relaxed_in": "r²SCAN", "starting_structure": "a calculated one from the Alexandria database"}, "ground_state": {"method": "r²SCAN", "program": "dft", "energy_above_hull_meV_per_atom": 32, "magnetic_order": "none"}, "notes_on_the_results": {"notes": ["By Löwdin's projections in the DFT code, Au1's d orbitals hold 9.58 electrons, and dxy + dx²−y² − (dxz + dyz)/2 − dz² is +0.01, with z along the axis of Vzz; Au2's d orbitals hold 9.58 electrons, and dxy + dx²−y² − (dxz + dyz)/2 − dz² is +0.02, with z along the axis of Vzz. These counts move charge from anions to cations, so they compare only between sites with like neighbours, and to about 0.03 electron. A positive imbalance makes Vzz more positive, but uneven p orbitals, which aren't counted, often outweigh it.", "The gradient at Au1 and Au2 is less sure than the known error says. Those of linear gold(I) were 11 to 38% too small, and those of square-planar gold(III) up to 1.9 mm/s off, most of all where the measured one is near zero.", "At La1, La2 and In, a coarser mesh of k-points may change the gradient by up to a quarter, or by 0.04 × 10²¹ V/m² where it is small."]}, "run_times": {"this_property": ["r²SCAN single point with electric field gradients (11 atoms, 640 k-points): 1.9 min on 4 vCPUs (Intel Xeon).", "r²SCAN single point with electric field gradients on a coarser k-mesh as a check (11 atoms, 384 k-points): 35 s on 4 vCPUs (Intel Xeon).", "r²SCAN single point (11 atoms, 384 k-points): 17 s on 16 vCPUs (AMD EPYC).", "Together these used 14 vCPU-minutes."]}}